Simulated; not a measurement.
{"formula": "Pd4Cu", "space_group": "I4/mmm", "property": "plasma frequency and Fermi velocity", "method": {"name": "r²SCAN", "program": "The DFT code and BoltzTraP2 26.3.1", "known_error": "In our tests on 28 metals, its plasma frequencies missed the measured ones by 13% in the median and were mostly too high, most of all in the magnets Fe and FeSn, at 1.7 and 2.6 times the measured."}, "notes": ["BoltzTraP2 interpolated the bands from 1872 irreducible k-points. The sums over the Fermi surface are at 300 K, without spin–orbit coupling. The plasma frequency is Drude's, unscreened. All electrons are taken to have one mean free path λ, which isn't calculated. Correlations that make electrons heavier are left out.", "These are the figures of the magnetic order that is given, and can change much with that order."], "caution": "The crystal's structure or ground state is in some doubt; see the notes after the results.", "structure": {"cell": {"a": 2.758, "c": 18.775}, "sites": [["Pd", "4e", 0, 0, 0.1978], ["Pd", "4e", 0, 0, 0.4077], ["Cu", "2a", 0, 0, 0]], "relaxed_in": "r²SCAN", "starting_structure": "a calculated one from the Alexandria database"}, "values": {"plasma_frequency_eV": 5.94, "rms_fermi_velocity_1e5_m_per_s": 3.88, "resistivity_times_mean_free_path_1e-16_ohm_m2": 7.42, "lowest_plasma_frequency_eV": 5.54, "highest_plasma_frequency_eV": 6.14, "resistivity_times_mean_free_path_along_best_axis_1e-16_ohm_m2": 6.59, "resistivity_times_mean_free_path_along_worst_axis_1e-16_ohm_m2": 9.88, "spin_polarisation_of_current_percent": 16}, "ground_state": {"method": "r²SCAN", "program": "dft", "energy_above_hull_meV_per_atom": 4, "magnetic_order": "ferromagnetic", "kind_of_order_is_decided_in_this_method": false}, "notes_on_the_results": {"notes": ["The plasma frequency is 6.14 eV in the ab plane and 5.54 along c, with a root mean square of 5.94.", "The resistivity times λ is 6.59 × 10⁻¹⁶ Ω m² in the ab plane and 9.88 along c, with a harmonic mean of 7.42.", "The mean plasma frequency is 4.52 eV for the majority spin and 3.86 eV for the minority spin, which add in squares. In these sums the two spins have 0.23 and 1.06 states per eV and atom, with root-mean-square velocities of 7.03 and 2.78 × 10⁵ m/s. With one relaxation time, the current's spin polarisation is 16%, in favour of the majority spin.", "The remaining notes are on the crystal's structure and ground state.", "The magnetic order is undecided, since the lowest states are too close to rank with confidence. DFT often gives a metal weak moments that the real one lacks, so this one's may not be real."]}, "run_times": {"this_property": ["r²SCAN single point with band energies (5 atoms, 1,600 k-points, bands at 119 k-points, spin-polarised): 26 s on 4 vCPUs (AMD EPYC).", "r²SCAN single point with band energies, 8 runs (5 atoms, 1,600 k-points, spin-polarised): from 10 s (bands at 320 k-points) to 20 s (bands at 624 k-points) on 16 vCPUs (AMD EPYC), summing to 1.8 min.", "BoltzTraP2, band interpolation and Boltzmann transport, 4 runs (5 atoms): from 42 s (22 bands, 641 irreducible k-points) to 62 s (23 bands, 1,872 irreducible k-points) on 4 vCPUs (AMD EPYC), summing to 3.2 min.", "Together these used 44 vCPU-minutes."]}}